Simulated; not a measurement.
{"formula": "KLiAgCl3", "space_group": "P2_1/m", "property": "relaxed structure and formation energy", "method": {"name": "r²SCAN+rVV10", "program": "dft"}, "notes": ["A learned potential took the relaxation's first steps, and DFT finished it. No distortion of lower symmetry was looked for, except any that an order of spins or orbitals brings, so the crystal may be unstable against one.", "The hull is built from a list of measured and predicted phases of these elements, in the same method. Most of those were relaxed by a learned potential and then loosely by DFT, which in a few left the potential's cell as it was.", "In our tests the cohesive energies of 22 transition metals missed by 0.4 eV per atom on average, and a compound carries its elements' errors in proportion.", "A label such as Cl1 counts that element's sites, in the structure's order.", "The formation energy is relative to bcc K, bcc Li, fcc Ag and Cl₂ molecules.", "Our list of phases has no other structure of this formula, so none was compared.", "r²SCAN+rVV10 puts Cu's and Ag's filled d levels too high, so such a compound's gap is typically 1 to 2 eV too narrow, and can close."], "values": {"formation_energy_eV_per_atom": -1.666, "energy_above_hull_meV_per_atom": 29, "cohesive_energy_eV_per_atom": 3.27, "band_gap_eV": 3.33, "gap_is_direct": true, "least_direct_gap_eV": 3.33, "density_g_per_cm3": 3.11, "volume_Å3_per_atom": 23.14, "magnetic_order": "none", "dimensions_of_bonding": 3, "is_polar": false, "nearest_neighbours_Å": {"Li–Cl": 2.36, "Ag–Cl": 2.66, "K–Cl": 3.09}, "neighbours": {"K": "7 Cl at 3.09 to 3.19 Å", "Li": "5 Cl (4 at 2.36 to 2.52 and 1 at 2.82 Å) [LiCl₅ trigonal bipyramid]", "Ag": "5 Cl (1 at 2.66, 2 at 2.74 and 2 at 2.75 Å) and 2 Ag at 3.01 Å", "Cl1": "1 Li at 2.40 Å, 2 Ag at 2.75 Å and 3 K (2 at 3.17 and 1 at 3.19 Å)", "Cl2": "3 Ag (1 at 2.66 and 2 at 2.74 Å), 1 Li at 2.82 Å and 2 K at 3.09 Å", "Cl3": "3 Li (2 at 2.36 and 1 at 2.52 Å) and 2 K at 3.18 Å"}, "shortest_distances_of_other_pairs_Å": {"Li–Ag": 3.3, "Li–Li": 3.37, "K–Li": 3.7}, "lowest_mixture_of_other_formulas": [{"formula": "AgCl", "space_group": "Fm-3m", "share_of_atoms": 0.333, "formation_energy_eV_per_atom": -0.673, "structure_is_from": "the Materials Project"}, {"formula": "KCl", "space_group": "Fm-3m", "share_of_atoms": 0.333, "formation_energy_eV_per_atom": -2.288, "structure_is_from": "the Materials Project"}, {"formula": "LiCl", "space_group": "Fm-3m", "share_of_atoms": 0.333, "formation_energy_eV_per_atom": -2.126, "structure_is_from": "the Materials Project"}], "energy_above_that_mixture_meV_per_atom": 29}, "structure": {"cell": {"a": 7.946, "b": 4.016, "c": 9.198, "beta": 108.89}, "sites": [["K", "2e", 0.2025, 0.25, 0.2426], ["Li", "2e", 0.1461, 0.25, 0.6263], ["Ag", "2e", 0.6335, 0.25, 0.0924], ["Cl", "2e", 0.122, 0.25, 0.8793], ["Cl", "2e", 0.5148, 0.25, 0.7863], ["Cl", "2e", 0.8149, 0.25, 0.4944]], "relaxed_in": "r²SCAN+rVV10", "before_relaxation": {"source": "a calculated one from the Alexandria database", "space_group": "P2_1/m", "cell": {"a": 8.372, "b": 4.065, "c": 9.391, "beta": 105.39}, "sites": [["K", "2e", 0.2012, 0.25, 0.2266], ["Li", "2e", 0.1191, 0.25, 0.6123], ["Ag", "2e", 0.6521, 0.25, 0.1167], ["Cl", "2e", 0.1153, 0.25, 0.8638], ["Cl", "2e", 0.5296, 0.25, 0.8136], ["Cl", "2e", 0.8187, 0.25, 0.497]]}}, "notes_on_the_results": {"notes": ["Through its 5 Cl, Li shares edges with 2 Li and 2 Ag, and corners with 2 Li (Li–Cl–Li 116°) and 1 Ag. Through its 5 Cl, Ag shares edges with 2 Li and 4 Ag, and a corner with 1 Li. That count leaves out K.", "No moments survive from a start with parallel spins.", "The band gap is direct, at Γ."], "on_the_method": {"known_error": "On compounds with a large volume per atom in our tests, it missed measured formation enthalpies by 0.06 eV per atom and volumes by 1.7% on average. Its competing phases and elements may have used any of our builds. Put on one zero, their energies agreed within 0.13 meV per atom in nine of ten, but about one magnetic run in fifty ended in another state."}}, "run_times": {"relaxation_and_ground_state": ["The learned potential PET-MAD, first guess at the structure, which DFT may not use (12 atoms): 11 s on 4 vCPUs (Intel Xeon).", "r²SCAN+rVV10 single point (12 atoms, 36 k-points, spin-polarised): 14 s on 4 vCPUs (Intel Xeon).", "r²SCAN+rVV10 single point (12 atoms, 144 k-points): 12 s on 16 vCPUs (Intel Xeon).", "r²SCAN+rVV10 relaxation (12 atoms, 36 k-points, 7 steps): 12 s on 16 vCPUs (Intel Xeon).", "r²SCAN+rVV10 single point with band energies (12 atoms, 36 k-points, bands at 84 k-points): 10 s on 16 vCPUs (Intel Xeon).", "r²SCAN+rVV10 single point with band energies (12 atoms, 36 k-points, bands at 15 k-points): 11 s on 4 vCPUs (Intel Xeon).", "Together these used 11 vCPU-minutes."]}}